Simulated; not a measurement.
{"formula": "YCo4Ga8", "space_group": "I4/mmm", "property": "orbital make-up of the electronic states", "method": {"name": "r²SCAN, with Löwdin's projections of the states", "program": "our DFT code", "known_error": "In our tests on 61 crystals, our DFT code and VASP agreed within 0.05 eV on a centre and 1 point on a share nine times in ten, but another choice of orbitals often changes a share by 10 to 60% of itself, and typically moves a centre by 0.1 eV, or by 0.3 for an early metal's d and 0.7 for a metal's p."}, "notes": ["Our DFT code projects the states on free atoms' orbitals, made orthogonal by Löwdin's method, and our own script averages over energy, so counts and shares are approximate.", "A shell's centre is the mean energy of the middle 80% of its filled states, over all its element's atoms, and its marks are the means around their 10% and 90% points. Its count includes its share of the bonds, so a formally empty shell has one too.", "Energies are from the Fermi level, and states are counted down to −12 eV, or −17 for Y 4d, Ga 4s and Ga 4p. A shell may have gaps between its marks, so its centre is a mean and needn't be a level. Weight in a distant band can pull a mark far out, and the centre too.", "Densities of states are of both spins, and are converged to about 5%, except beside narrow peaks and in dips. Those at the Fermi level are averaged over about 0.1 eV, so beside a steep edge they take in its tail.", "The rest of the states lies in shells that aren't named, such as most elements' outer s, or in no orbital, as between the atoms. Most metals' empty p shells aren't projected on, so their neighbours' counts and shares take in part of that weight.", "The d shell of Y is wide enough to take in part of the neighbours' states, so its weight in the filled states and at the Fermi level can be too high.", "The remaining notes are on the crystal's structure and ground state.", "r²SCAN puts the magnetic metals Cr, Fe and Co too low in energy beside many of their compounds, so one that has been made can seem unstable, most of all where that element is among its competing phases.", "r²SCAN can give a metal moments that are too large, or that the real one lacks, and can choose the wrong order."], "caution": "The crystal's structure or ground state is in some doubt; see the notes after the results.", "values": {"filled_shells": {"Y 4d": {"electrons_per_atom": 2.3, "centre_eV": -2.97, "lower_mark_eV": -7.6, "upper_mark_eV": -0.5}, "Co 3d": {"electrons_per_atom": 7.9, "centre_eV": -2.06, "lower_mark_eV": -3.9, "upper_mark_eV": -0.6}, "Ga 4s": {"electrons_per_atom": 1.0, "centre_eV": -7.11, "lower_mark_eV": -10.9, "upper_mark_eV": -2.7}, "Ga 4p": {"electrons_per_atom": 2.2, "centre_eV": -4.31, "lower_mark_eV": -9.3, "upper_mark_eV": -1.0}}, "states_at_the_fermi_level_per_eV_per_atom": 0.46, "mean_states_per_eV_per_atom_in_ranges_from_the_fermi_level": {"−1.5 to 0 eV": 0.72, "−0.3 to 0 eV": 0.52, "0 to 0.3 eV": 0.41, "0 to 1.5 eV": 0.41}, "shares_at_the_fermi_level_percent": {"Co 3d": 61, "Ga 4p": 23, "Y 4d": 7, "Ga 4s": 4, "the rest": 4}, "states_at_the_fermi_level_per_eV_per_atom_of_its_element": {"Y 4d": 0.44, "Co 3d": 0.91, "Ga 4s": 0.033, "Ga 4p": 0.17}}, "structure": {"cell": {"a": 8.541, "c": 5.06}, "sites": [["Y", "2a", 0, 0, 0], ["Co", "8f", 0.25, 0.25, 0.25], ["Ga", "8i", 0.343, 0, 0], ["Ga", "8j", 0.2784, 0.5, 0]], "relaxed_in": "r²SCAN", "starting_structure": "a calculated one from the Alexandria database"}, "ground_state": {"method": "r²SCAN", "program": "our DFT code", "energy_above_hull_meV_per_atom": 43, "magnetic_order": "antiferromagnetic", "kind_of_order_is_decided_in_this_method": false}, "notes_on_the_results": {"notes": ["Within 1.5 eV of the Fermi level the density of states, per eV and atom and averaged over about 0.1 eV, is highest (0.99) at −1.25 eV. Within 1.5 eV of the Fermi level it is lowest (0.29) at +1.35 eV.", "The remaining notes are on the crystal's structure and ground state.", "The magnetic order is undecided, since the lowest states are too close to rank with confidence.", "In its magnetic order, a distortion strains the crystal by up to 0.4% and shifts atoms by up to 0.02 Å, which is averaged out in the structure that is given."]}, "run_times": {"this_property": ["Our DFT code, r²SCAN single point with density of states (26 atoms, 112 k-points, 832-point k-mesh for the density of states, spin-polarised): 2.6 min on 16 vCPUs (AMD EPYC)."]}}